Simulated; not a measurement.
{"formula": "BaLaAg2", "space_group": "Pmn2_1", "property": "Bader charges", "method": {"name": "r²SCAN, with Bader's analysis of the density", "program": "our DFT code", "known_error": "In our tests on over 100 crystals, our DFT code's and VASP's mean charges of an element differed by 0.01 e in the median, and by about 0.3 e at most, in perchlorates, where our DFT code's match a calculation with all the electrons."}, "notes": ["Sites are numbered by element in the order of the structure's list, and are given only where an element's atoms differ by 0.05 e or more.", "A Bader charge is not an oxidation state: in a salt it's usually smaller, and in an alloy it also counts how the atoms share the space.", "Our own script averages the atoms' charges, and gives any maximum of the density on a bond between two like atoms of a non-metal or metalloid to those atoms.", "Electrons between the atoms, as in an electride, count as an atom's unless the density has a maximum there."], "caution": "The crystal's structure or ground state is in some doubt; see the notes after the results.", "structure": {"cell": {"a": 5.038, "b": 8.246, "c": 6.168}, "sites": [["Ba", "2a", 0, 0.0672, 0], ["La", "2a", 0, 0.5611, 0.2184], ["Ag", "2a", 0, 0.2462, 0.4958], ["Ag", "2a", 0, 0.6863, 0.7277]], "relaxed_in": "r²SCAN", "starting_structure": "a calculated one from the Open Quantum Materials Database"}, "values": {"mean_charges_e": {"Ba": 1.08, "La": 1.29, "Ag": -1.18}, "charges_of_unlike_sites_e": {"Ag1": -1.15, "Ag2": -1.22}, "mean_basin_volumes_Å3": {"Ba": 31.9, "La": 28.1, "Ag": 34.1}}, "ground_state": {"method": "r²SCAN", "program": "our DFT code", "energy_above_hull_meV_per_atom": 33, "magnetic_order": "none"}, "notes_on_the_results": {"notes": ["The remaining notes are on the crystal's structure and ground state.", "Another structure of this formula, one from Alexandria in space group P4/mmm, lies 10 meV per atom below the crystal."]}, "run_times": {"this_property": ["Our DFT code, r²SCAN single point with Bader charges (8 atoms, 336 k-points): 56 s on 4 vCPUs (AMD EPYC)."]}}